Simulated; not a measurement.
{"formula": "Sr2Fe2Si2C", "space_group": "C2/m", "property": "magnetic ground state among collinear orders", "method": {"name": "r²SCAN", "program": "dft", "known_error": "On metals of V to Ni other than oxides and halides in our tests, it told rightly whether a magnet has a net moment or is an antiferromagnet in 82 of 96, made strong magnets' net moments 14% too large on average, and gave moments to 13 of 22 that have no magnetic order. Its competing phases and elements may have used any of our builds. Put on one zero, their energies agreed within 0.13 meV per atom in nine of ten, but about one magnetic run in fifty ended in another state."}, "notes": ["The moments are spins alone, and a site's is that within a sphere whose radius is about 0.4 of its atom's shortest bond.", "r²SCAN puts the magnetic metals Cr, Fe and Co too low in energy beside many of their compounds, so one that has been made can seem unstable, most of all where that element is among its competing phases.", "Plain r²SCAN's moments in the antiferromagnetic metals that we tested were about right where the measured ones are large, but 1 to 2 μB too high where those are about 2 μB or less. Plain r²SCAN also gives moments, small or large, to many metals that have no magnetic order."], "caution": "Some of these results are doubtful; see the notes after them.", "structure": {"cell": {"a": 11.116, "b": 4.065, "c": 7.305, "beta": 127.08}, "sites": [["Sr", "4i", 0.4416, 0, 0.6931], ["Fe", "4i", 0.1855, 0, 0.0775], ["Si", "4i", 0.2001, 0, 0.7766], ["C", "2a", 0, 0, 0]], "relaxed_in": "r²SCAN", "starting_structure": "a calculated one, made by putting other elements into a structure from the Materials Project or the Crystallography Open Database and relaxing it with the learned potential PET-OMat"}, "values": {"magnetic_order": "antiferromagnetic", "kind_of_order_is_decided_in_this_method": true, "net_moment_μB_per_formula_unit": 0.0, "site_moments_μB": {"Fe": [1.26, -1.26]}, "list_of_orders": [{"order": "the ground state's order (spins opposed in all of the Fe–Fe pairs at 3.01 Å, all at 3.52 Å, 1/3 at 5.84 Å and all at 5.93 Å)", "energy_meV_per_magnetic_atom": -16.4}, {"order": "spins opposed in all of the Fe–Fe pairs at 3.01 Å, all at 3.52 Å, none at 5.84 Å and none at 5.93 Å (0.9 μB on Fe)", "energy_meV_per_magnetic_atom": -13.6}, {"order": "spins opposed in none of the Fe–Fe pairs at 3.01 Å, all at 3.52 Å, 2/3 at 5.84 Å and all at 5.93 Å (0.6 μB on Fe)", "energy_meV_per_magnetic_atom": -6.9}, {"order": "spins opposed in none of the Fe–Fe pairs at 3.01 Å, all at 3.52 Å, all at 5.84 Å and none at 5.93 Å (0.6 μB on Fe)", "energy_meV_per_magnetic_atom": -5.4}, {"order": "no moments", "energy_meV_per_magnetic_atom": 0}]}, "ground_state": {"method": "r²SCAN", "program": "dft", "energy_above_hull_meV_per_atom": 106}, "notes_on_the_results": {"notes": ["By their coarse meshes of k-points, the list's energies can be several meV off.", "Spins are opposed in all of the Fe–Fe pairs at 3.07 Å and in all at 3.56 Å. The spins form alternating (1 0 −1) layers, 1.6 to 2.1 Å apart.", "This is the lowest state found from 19 collinear starts. The list's distances and energies, per Fe, are from rougher runs with fewer k-points, on the structure relaxed from parallel spins. With the two compared states relaxed and with the full k-points, this state lies 31 meV per Fe below the state without moments. The list leaves out further states, from −3.9 up."]}}